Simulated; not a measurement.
{"formula": "Ba2Pd6Bi", "space_group": "C2/m", "property": "orbital make-up of the electronic states", "method": {"name": "r²SCAN, with Löwdin's projections of the states", "program": "our DFT code", "known_error": "In our tests on 61 crystals, our DFT code and VASP agreed within 0.05 eV on a centre and 1 point on a share nine times in ten, but another choice of orbitals often changes a share by 10 to 60% of itself, and typically moves a centre by 0.1 eV, or by 0.3 for an early metal's d and 0.7 for a metal's p."}, "notes": ["Our DFT code projects the states on free atoms' orbitals, made orthogonal by Löwdin's method, and our own script averages over energy, so counts and shares are approximate.", "A shell's centre is the mean energy of the middle 80% of its filled states, over all its element's atoms, and its marks are the means around their 10% and 90% points. Its count includes its share of the bonds, so a formally empty shell has one too.", "Energies are from the Fermi level, and states are counted down to −12 eV, or −17 for Ba 5p, Bi 6s and Bi 6p. A shell may have gaps between its marks, so its centre is a mean and needn't be a level. Weight in a distant band can pull a mark far out, and the centre too.", "Densities of states are of both spins, and are converged to about 5%, except beside narrow peaks and in dips. Those at the Fermi level are averaged over about 0.1 eV, so beside a steep edge they take in its tail.", "The rest of the states lies in shells that aren't named, such as most elements' outer s, or in no orbital, as between the atoms. Most metals' empty p shells aren't projected on, so their neighbours' counts and shares take in part of that weight.", "The empty d shell of Ba is projected on for the shares, and not for the counts.", "The d shell of Ba is wide enough to take in part of the neighbours' states, so its weight at the Fermi level can be too high.", "These states are calculated without spin–orbit coupling, which would split Ba 5p and Bi 6p."], "structure": {"cell": {"a": 10.656, "b": 6.009, "c": 6.418, "beta": 105.27}, "sites": [["Ba", "4i", 0.3687, 0, 0.1911], ["Pd", "4i", 0.1183, 0, 0.6591], ["Pd", "8j", 0.1506, 0.2675, 0.3197], ["Bi", "2a", 0, 0, 0]], "relaxed_in": "r²SCAN", "starting_structure": "a calculated one from the Alexandria database"}, "values": {"filled_shells": {"Ba 5p": {"electrons_per_atom": 6.0, "centre_eV": -13.25, "lower_mark_eV": -13.5, "upper_mark_eV": -12.0}, "Pd 4d": {"electrons_per_atom": 9.5, "centre_eV": -2.5, "lower_mark_eV": -3.9, "upper_mark_eV": -1.2}, "Bi 6s": {"electrons_per_atom": 1.7, "centre_eV": -11.37, "lower_mark_eV": -12.4, "upper_mark_eV": -6.5}, "Bi 6p": {"electrons_per_atom": 3.5, "centre_eV": -3.36, "lower_mark_eV": -5.0, "upper_mark_eV": -0.6}}, "states_at_the_fermi_level_per_eV_per_atom": 0.59, "mean_states_per_eV_per_atom_in_ranges_from_the_fermi_level": {"−1.5 to 0 eV": 0.97, "−0.3 to 0 eV": 0.45, "0 to 0.3 eV": 0.64, "0 to 1.5 eV": 0.35}, "shares_at_the_fermi_level_percent": {"Pd 4d": 48, "Bi 6p": 21, "Ba 5d": 13, "Bi 6s": 1, "the rest": 17}, "states_at_the_fermi_level_per_eV_per_atom_of_its_element": {"Ba 5d": 0.34, "Pd 4d": 0.43, "Bi 6s": 0.07, "Bi 6p": 1.08}}, "ground_state": {"method": "r²SCAN", "program": "our DFT code", "energy_above_hull_meV_per_atom": 65, "magnetic_order": "none"}, "notes_on_the_results": {"notes": ["Within 1.5 eV of the Fermi level the density of states, per eV and atom and averaged over about 0.1 eV, is highest (2.02) at the lower end of that range. Within 1.5 eV of the Fermi level it is lowest (0.14) at +0.80 eV."]}, "run_times": {"this_property": ["Our DFT code, r²SCAN single point with density of states, 2 runs (9 atoms, 294 k-points, 1,859-point k-mesh for the density of states): 43 s each on 16 vCPUs (AMD EPYC).", "Of these, the runs added for the analysis of the shells (methods run: r²SCAN) used 11 vCPU-minutes.", "Of these, the runs added for the analysis of the Fermi level (methods run: r²SCAN) used 11 vCPU-minutes.", "A calculation may also rest on runs that weren't added for it."]}}